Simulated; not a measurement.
{"formula": "MnB4", "space_group": "P2_1/c", "property": "the elastic constants, and the bulk, shear and Young's moduli", "method": {"name": "small strains, starting from the crystal as relaxed in BEEF-vdW", "program": "VASP 6.6.1", "run_in": "BEEF-vdW", "as_run": ["VASP strained the relaxed crystal, in BEEF-vdW."], "in_general": "The cell is strained slightly along each independent direction, its atoms are relaxed, and the elastic constants are read from the stresses, in the ground state's own method and magnetic order. The moduli are Hill's means for a dense polycrystal at 0 K. They say how a perfect crystal gives at first, and nothing of when it yields or breaks. Our DFT code, VASP or ABINIT gives the forces and stresses, and our own scripts fit the constants to them. Outside our DFT code they also relax the atoms, and they correct VASP's stress for its cutoff."}, "notes": ["VASP strained the relaxed crystal, in BEEF-vdW."], "structure": {"cell": {"a": 5.446, "b": 5.359, "c": 5.477, "beta": 114.91}, "sites": [["Mn", "4e", 0.2296, 0.0005, 0.2234], ["B", "4e", 0.1356, 0.6864, 0.3617], ["B", "4e", 0.1709, 0.1303, 0.8246], ["B", "4e", 0.3371, 0.6303, 0.158], ["B", "4e", 0.3706, 0.1807, 0.6253]], "relaxed_in": "BEEF-vdW", "starting_structure": "a calculated one from the Materials Project"}, "values": {"bulk_modulus_in_GPa": 271, "shear_modulus_in_GPa": 240, "Young's_modulus_in_GPa": 555}, "notes_on_the_results": {"notes": ["Elastic constants in GPa (atoms relaxed under strains of about 2%, x along a and y in the plane of a and b): C₁₁ = 519, C₁₂ = 86.4, C₁₃ = 98.5, C₂₂ = 880, C₂₃ = 99.2, C₃₃ = 532, C₄₄ = 236, C₅₅ = 206, C₆₆ = 230, C₁₅ = 15.7, C₂₅ = −0.3, C₃₅ = −10.7, C₄₆ = −5.9.", "A polycrystal, by Hill's mean: bulk modulus 271 GPa, shear modulus 240 GPa, Young's modulus 555 GPa, Poisson's ratio 0.16."]}, "run_times": {"this_calculation": ["The learned potential PET-OMat, finite-difference Hessian to precondition DFT's relaxation, 8 runs (20 atoms): 13 to 15 s each on 4 vCPUs (AMD EPYC), summing to 1.9 min.", "VASP, BEEF-vdW relaxation in a fixed cell for the elastic constants, 8 runs (20 atoms, 11×11×11 k-mesh): from 22 min (5 steps) to 67 min (6 steps) on 32 vCPUs (AMD EPYC), summing to 5.5 h.", "Together these used 176 vCPU-hours."]}}